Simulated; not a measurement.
{"fragment": "SiHOH", "formula": "SiH2O", "face": "CsCl-type RuSi(110)", "about": "Part of a network of reactions for the thermal atomic layer deposition of RuSi on itself. The slab was cut from the crystal at rev-vdW-DF2's lattice (a = 2.931 Å), and is 6.3 Å thick, with its lowest 50% of atoms held and Ru and Si outermost. In rev-vdW-DF2 it had the lowest surface energy of 8 endings of 5 low-index faces that aren't polar, each in its smallest cell, at chemical potentials midway between those of the film's equilibria with its two neighbouring solids. In rev-vdW-DF2's tests of this slab with Cl, CO and an adatom, a finer k-mesh than the energies' moved an energy of adsorption by up to 0.03 eV (1.5%), a wider cell (where the site was the same) by 0.02 eV (1.1%), and more held layers by 0.04 eV (2.2%), where the percentages are of those energies' mean size. The film is taken to be this form of the crystal, though it may grow in another, or be amorphous.", "method": "Plane-wave PAW DFT. rev-vdW-DF2 made the structures and vibrations, from starts that learned potentials proposed, and r²SCAN+rVV10, optB88-vdW and RPBE are single points on those structures. optB88-vdW is close kin to rev-vdW-DF2, so their agreement shows little, and RPBE has no dispersion, so it binds large fragments too weakly. A star marks what is adsorbed. Each fragment is alone in its cell on a clean face, where a film that grows is crowded and rough. Energies are electronic, with no zero-point energy unless they say so. The slab is Ru32Si32, with its lowest 32 atoms held, in a cell of 0.97 nm² by 22.5 Å, with a dipole correction. Its k-mesh is 2×2 shifted for structures and 3×3 for energies, which are extrapolated from a Gaussian smearing of 0.2 eV. Each energy had a search for lower electronic states. rev-vdW-DF2's also tested for a magnet, and the other methods have spin only where it found one. Free molecules and solids were relaxed in rev-vdW-DF2 too, in cells and meshes of their own, and each method has one cutoff for them and the slab. Atoms count as bonded within 1.22 times the sum of their covalent radii plus 0.1 Å, and hollows of different stacking aren't told apart. Wavenumbers are with the slab held still, so by the reduced mass the stretch of a bond to one of its atoms is too low, by up to about half where that atom is much the lighter.", "search": "The learned potential PET-MAD relaxed 40 starts, which were made by docking it at random sites. It then tried 16 changes to the lowest. Another learned potential relaxed 96 more starts. DFT relaxed 4 of the proposed structures.", "known_errors": ["Against 9 binding energies of H, O and small molecules on Ru, Rh and Ir, derived from measurements, the mean absolute error was 0.33 eV (29% of the mean size) in rev-vdW-DF2, 0.49 (43%) in r²SCAN+rVV10, 0.33 (29%) in optB88-vdW and 0.29 (25%) in RPBE. In rev-vdW-DF2, all of them were too strong. RPBE's error is mostly that of NH₃ and two alkanes, which it binds too weakly or not at all. In rev-vdW-DF2, 7 differences between them of over 0.2 eV (0.61 on average) were 25% off, and 100% had the right sign. So rev-vdW-DF2 missed our pass mark (0.2 eV and 25%, with differences under 50% off and 85% right in sign). Trends between faces are barely tested. No measured case had a halogen, a precursor or a large ligand, or was on Mo or a compound.", "A random 75 early fragments were searched again, about three times as hard and from another seed. In rev-vdW-DF2 that found a state over 0.1 eV lower (3% of a mean formation energy) in 6 of them, by at most 0.8 eV. The larger ones among them had had about 50 to 65 starts on PET-MAD, where later ones have 112."], "first_starts_that_became_something_else_on_PET-MAD": {"SiOH* + H*": 15}, "formation_energy_eV": {"reaction": "H2O(g) + SiH4(g) → SiHOH* + 2 H2(g)", "rev-vdW-DF2": -1.71, "r²SCAN+rVV10": -1.87, "optB88-vdW": -1.56, "RPBE": -1.06, "range": "0.81 eV, 52% of their mean size (0.31 eV without RPBE)", "signs": "agree"}, "in_rev-vdW-DF2": {"bonded": "Si to 2 Ru and 1 Si; H to 1 Ru", "bonds_to_the_slab_Å": {"Si3–Ru(s)": [2.26, 2.33], "Si3–Si(s)": [2.73], "H4–Ru(s)": [1.69]}, "own_bonds_Å": {"O1–H2": 0.97, "O1–Si3": 1.64, "Si3–H4": 1.83}, "bader_charge_e": 0.44, "bader_charges_e": {"O1": -1.37, "H2": 0.59, "Si3": 1.51, "H4": -0.29}, "work_function_eV": {"clean": 5.14, "with_it": 4.55}, "d_band_centre_of_the_bonded_atoms_when_clean_eV": -1.33, "largest_move_of_a_slab_atom_Å": 0.2, "wavenumbers_cm-1": "38 122 172 261 312 325 388 738 805 912 1748 3695", "poses_and_their_eV_above_it_on_the_structures_mesh": [["Si to 2 Ru and 1 Si; H to 1 Ru", 0.0], ["Si to 2 Ru and 1 Si", 0.0], ["Si to 2 Ru and 1 Si", 0.05]], "structure_Å": "O1 0.00 0.00 3.37; H2 -0.42 -0.75 3.83; Si3 -0.17 0.04 1.74; H4 0.70 1.65 1.73; Si(s) 1.54 -1.08 -0.07; Ru(s) -1.09 -0.96 -0.07; Ru(s) 0.61 1.44 0.05"}, "run_times": ["a search for a fragment's poses with the learned potential PET-MAD (68 atoms): 164 s on 16 vCPUs (AMD EPYC).", "relaxations with a learned potential, and not DFT (68 atoms): 16 s on one shared H100.", "rev-vdW-DF2 relaxation of a slab, 5 runs (64 to 68 atoms): 22 to 118 s each on 16 vCPUs (AMD EPYC).", "rev-vdW-DF2 single point on a slab, with a search for lower electronic states, 3 runs (64 to 68 atoms): 13 to 204 s each on 16 vCPUs (AMD EPYC).", "r²SCAN+rVV10 single point on a slab, with a search for lower electronic states, 2 runs (64 to 68 atoms): 57 to 126 s each on 16 vCPUs (AMD EPYC).", "optB88-vdW single point on a slab, with a search for lower electronic states, 2 runs (64 to 68 atoms): 25 to 44 s each on 16 vCPUs (AMD EPYC).", "RPBE single point on a slab, with a search for lower electronic states, 2 runs (64 to 68 atoms): 15 to 33 s each on 16 vCPUs (AMD EPYC).", "rev-vdW-DF2 force constants of an adsorbate by finite differences in the DFT code (68 atoms): 326 s on 16 vCPUs (AMD EPYC)."]}